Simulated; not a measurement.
{"formula": "YIr2", "space_group": "Fd-3m", "property": "phonon-limited electrical resistivity", "method": {"name": "Harmonic phonons and their coupling to the electrons by linear response in r²SCAN, without spin–orbit coupling, and then the Boltzmann equation, whose result our own script scales to the converged plasma energy", "program": "dft", "known_error": "In our tests it gave 0.35 to 1.6 times the measured resistivities of 37 compounds, and typically 0.85 times."}, "notes": ["The mesh of phonons stands for a supercell 13 Å wide. The electrons' smearing of 0.4 eV, with which the phonons were calculated, can hide a weak charge-density wave. For the sums over the Fermi surface, the phonons and their coupling were interpolated onto a much denser mesh.", "The wire is a square one along an edge of the cubic cell, whose walls scatter every electron diffusely. Wires in other directions may differ: in our two tests on cubic metals, they gave up to 7% more in NiAl, and about twice as much in ReO₃.", "Spin–orbit coupling is left out, which may matter with Ir.", "In our tests on 20 superconductors, λ in r²SCAN was typically 1.5 times the value inferred from experiment."], "caution": "Some of these results are doubtful; see the notes after them.", "values": {"resistivity_300K_microohm_cm": 73, "resistivity_rise_300K_percent_per_K": 0.35, "resistivity_77K_microohm_cm": 14, "resistivity_of_8nm_wire_along_best_of_three_axes_300K_microohm_cm": 110, "current_weighted_mean_free_path_300K_nm": 3.7, "drude_lifetime_300K_fs": 10, "electronic_thermal_conductivity_by_wiedemann_franz_300K_W_per_m_K": 10, "plasma_energy_eV": 2.6, "root_mean_square_fermi_speed_1e6_m_per_s": 0.3, "states_of_both_spins_at_fermi_level_per_eV_per_atom": 0.5, "electron_phonon_coupling_lambda": 0.35, "transport_electron_phonon_coupling": 0.42, "phonon_energy_below_which_half_of_the_transport_coupling_lies_meV": 11, "phonon_energy_below_which_half_of_the_resistivity_at_77K_lies_meV": 11}, "structure": {"origin_choice": 2, "cell": {"a": 7.539}, "sites": [["Y", "8a", 0.125, 0.125, 0.125], ["Ir", "16d", 0.5, 0.5, 0.5]], "relaxed_in": "r²SCAN", "starting_structure": "a measured one from the Crystallography Open Database"}, "ground_state": {"method": "r²SCAN", "program": "dft", "energy_above_hull_meV_per_atom": 0, "magnetic_order": "none"}, "notes_on_the_results": {"notes": ["A separate calculation in PBEsol, with spin–orbit coupling, gave 150 μΩ cm at 300 K, so either value may be well off.", "In μΩ cm, the resistivity is 1207 times the transport coupling, λ_tr, over the square of the plasma energy in eV, times 0.98 for how fully 300 K excites the phonons, and times 0.95 for the rest: the current favours the states that scatter least, and the bands change within kT of the Fermi level. The rise with temperature and the value at 77 K are by Ziman's formula, which at 77 K lay 10 to 80% above the full Boltzmann equation in our tests.", "The mean free path isn't scaled to the converged plasma energy, and its convergence with the mesh for the Fermi surface wasn't checked. With an eighth of the points on the mesh for the Fermi surface, the resistivity comes out 8% higher, and the wire's differs by 5%. That is usually mostly the coarser mesh's own error, and no error bar. The full mesh's density of states is within 3% of the converged one. The phonons' own mesh wasn't refined. At q = (0.5, 0.5, 0.5) in the reciprocal axes of the cell that is given, where a distortion would double the primitive cell, the phonons are merely interpolated, so an instability there could be missed.", "The remaining notes are on the crystal's structure and ground state.", "Spin–orbit coupling takes the ground state's density of states at the Fermi level from 0.52 to 0.73 per eV per atom. So large a change may come from a sharp peak, and is then unreliable."]}, "run_times": {"this_property": ["r²SCAN single point, 2 runs (6 atoms): 5 s (5×5×5 k-mesh) and 7 s (1,024 k-points) on 4 vCPUs (AMD EPYC).", "r²SCAN relaxation (6 atoms, 7×7×7 k-mesh, 2 steps): 6 s on 4 vCPUs (AMD EPYC).", "r²SCAN DFPT electron–phonon coupling with its ground state, Boltzmann resistivity and Eliashberg equations (6 atoms, 432 k-points, 16-point q-mesh, 8,192-point fine k- and q-mesh): 32 min on 16 vCPUs (AMD EPYC).", "Together these used 8.4 vCPU-hours."]}}